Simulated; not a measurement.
{"material": "Mg₂Y on Ge(111)", "family": "metallic compounds on silicon and germanium", "design": {"semiconductor": "Ge", "face": "(111)", "contact": "Mg2Y"}, "name": "Mg₂Y on Ge(111)", "semiconductor": "Ge", "semiconductor_face": "(111)", "contact": "Mg2Y", "contact_structure": "relaxed from COD 1538856", "contact_space_group": "P6_3/mmc", "spin": "none, so any magnetic order is left out", "terminating_element": null, "segregated_element": null, "method": "Periodic cells of alternating semiconductor and contact, each with two interfaces and its own orientation of the contact, which takes the strain. The learned potential PET-MAD chose each cell's endings and arrangement. Our DFT code then relaxed all but the semiconductor's middle in r²SCAN (PAW, 480 eV). A barrier joins r²SCAN's Fermi level to the bulk's HSE06 band edges through the electrostatic potential in that middle, with spin–orbit coupling in the valence edge. It and the interface energy are means of the cell's two interfaces. The interface energy is against the bulk semiconductor and the strained contact, whose strain energy is the learned potential's, at the chemical potentials given, which are in the middle of any range that is left free, and against the pure element for any added atoms. That with no reservoir has each cell at the potentials that favour it least, of those that the two crystals allow. A relaxation has settled once its forces are under 0.12 eV/Å and the next step promises under 0.03 eV, or once they are under 0.35 eV/Å and two steps have gained under 0.03 eV.", "check_against_measurements": {"summary": "This method failed its comparison with measurements on such contacts. Against published barriers of 12 compound contacts on Si and Ge, half of them sputtered nitrides and most with one reading, it was 0.30 eV off (root mean square). The difference between two contacts was 0.36 eV off, which is worse than the 0.26 eV of predicting none, and had the right sign in only 7 of 18 pairs that differ by 0.2 eV or more. Three of the nitrides, including the worst miss, had an amorphous layer at the interface, which the calculation lacks, but it fails without them too. SiGe and interface energies are unchecked. So these values are this method's, and aren't known to be a real contact's.", "properties": {}}, "known_limit": "In the comparison with measurements, six of the seven contacts on Ge whose electron barriers were calculated under 0.35 eV measure 0.49 to 0.60 eV. So a low calculated electron barrier on Ge, or a high one for holes, is probably not a real contact's.", "notes": ["every interface is clean and at 0 K; the search lets the outer 3 to 4 Å of each crystal mix, which for a reactive metal can take up most or all of the contact, as that may be only 11 Å thick", "the search is short and can miss the lowest arrangement, and the barriers have no image lowering or band bending", "the k-mesh is shifted to leave out the zone's centre, so states at a band's very edge aren't sampled; a negative barrier means that the Fermi level lies in the band, and its size is rough", "VASP supplied the band edges' small steps from the k-mesh to the true extrema, and the spin–orbit shift"], "caution": "Some of these results are doubtful; see the notes after them.", "electron_barrier_eV": 0.33, "hole_barrier_eV": 0.32, "hse06_band_gap_eV": 0.65, "interface_energy_J_per_m2": -0.68, "interface_energy_with_no_reservoir_J_per_m2": -0.6, "values_are": "means over the cells", "cells_without_a_result": 0, "barrier_standard_error_eV": 0.14, "barrier_standard_error_is": "from the 0.14 eV by which such a contact's cells usually scatter", "chemical_potentials_against_the_elements_eV": {"Ge": 0.0, "Mg": -0.09, "Y": -0.18}, "cells": [{"contact_face": "(0001)", "contact_strains_percent": [1.3, 1.3], "area_angstrom2": 97.6, "formula": "Ge105Mg29Y20", "electron_barrier_eV": 0.33, "hole_barrier_eV": 0.32, "interface_energy_J_per_m2": -0.68, "rough_electron_barriers_at_the_semiconductors_upper_and_lower_faces_from_the_field_in_its_middle_eV": [0.25, 0.41], "depth_of_the_deepest_atom_whose_bonding_differs_from_the_bulks_angstrom": 4.1, "k_mesh": [4, 4, 1], "largest_force_eV_per_angstrom": 0.063, "relaxation_settled": true, "thickest_mixed_layer_angstrom": 5.3, "contact_atoms": 49, "contact_atoms_over_3.6_angstrom_from_the_semiconductors": 17, "structure_from_the_learned_potential": {"lattice_angstrom": [[-2.007, 10.427, 0.0], [-8.027, -6.951, 0.0], [3.774, 0.233, 37.159]], "species": ["Mg", "Mg", "Mg", "Mg", "Mg", "Mg", "Mg", "Mg", "Mg", "Y", "Y", "Y", "Mg", "Ge", "Ge", "Mg", "Y", "Y", "Y", "Ge", "Ge", "Ge", "Ge", "Ge", "Mg", "Mg", "Y", "Ge", "Ge", "Ge", "Ge", "Ge", "Ge", "Ge", "Ge", "Ge", "Ge", "Ge", "Ge", "Ge", "Ge", "Ge", "Ge", "Ge", "Ge", "Ge", "Ge", "Ge", "Ge", "Ge", "Ge", "Ge", "Ge", "Ge", "Ge", "Ge", "Ge", "Ge", "Ge", "Ge", "Ge", "Ge", "Ge", "Ge", "Ge", "Ge", "Ge", "Ge", "Ge", "Ge", "Ge", "Ge", "Ge", "Ge", "Ge", "Ge", "Ge", "Ge", "Ge", "Ge", "Ge", "Ge", "Ge", "Ge", "Ge", "Ge", "Ge", "Ge", "Ge", "Ge", "Ge", "Ge", "Ge", "Ge", "Ge", "Ge", "Ge", "Ge", "Ge", "Ge", "Ge", "Ge", "Ge", "Ge", "Ge", "Ge", "Ge", "Ge", "Ge", "Ge", "Ge", "Y", "Y", "Ge", "Y", "Ge", "Ge", "Ge", "Ge", "Ge", "Ge", "Ge", "Ge", "Ge", "Ge", "Y", "Y", "Ge", "Mg", "Mg", "Mg", "Mg", "Ge", "Y", "Y", "Ge", "Mg", "Mg", "Mg", "Mg", "Mg", "Mg", "Mg", "Mg", "Mg", "Y", "Y", "Y", "Mg", "Mg", "Mg", "Y", "Y", "Y"], "cartesian_positions_angstrom": [[-6.344, 0.404, -15.585], [-4.207, -2.088, -15.488], [-9.24, -0.171, -15.469], [-4.272, 6.112, -15.455], [-2.221, 3.732, -15.389], [-8.302, 2.652, -15.349], [-7.225, 5.541, -15.322], [-0.292, 1.519, -15.276], [-3.296, 0.887, -15.053], [-7.045, -2.296, -13.657], [-5.241, 3.289, -13.56], [-3.284, 9.055, -13.531], [-2.546, 5.601, -13.113], [-4.104, -1.147, -12.934], [-5.896, 0.474, -12.953], [-8.565, 4.302, -12.753], [-5.953, 6.589, -12.114], [-1.596, 2.252, -11.827], [-8.334, 1.014, -11.642], [-8.725, -1.974, -11.317], [-3.272, 7.399, -11.159], [-6.852, -3.926, -11.182], [-6.423, 3.861, -11.052], [-2.398, 10.057, -11.04], [-4.766, 1.7, -10.842], [-3.698, 4.529, -10.678], [-5.96, -1.232, -10.357], [-1.945, 3.406, -8.858], [-3.937, 0.098, -8.768], [-3.958, 6.967, -8.75], [-8.027, 0.074, -8.751], [-6.126, -3.61, -8.69], [-2.052, 10.352, -8.642], [-6.058, 3.501, -8.628], [-4.014, -2.318, -7.9], [-3.962, 4.612, -7.817], [-8.07, -2.285, -7.811], [-6.001, 1.15, -7.764], [-1.985, 1.175, -7.768], [-1.986, 8.07, -7.758], [-8.079, 4.566, -7.769], [-8.027, -2.317, -5.325], [-2.007, 8.11, -5.325], [-6.02, 1.158, -5.325], [-8.027, 4.634, -5.325], [-2.007, 1.158, -5.325], [-4.013, 4.634, -5.325], [-4.013, -2.317, -5.325], [-6.02, -1.158, -4.506], [-8.027, 2.317, -4.506], [-4.013, 2.317, -4.506], [-6.02, 5.793, -4.506], [-8.027, -4.634, -4.506], [-2.007, 5.793, -4.506], [-2.007, -1.158, -4.506], [-6.02, -1.158, -2.048], [-8.027, 2.317, -2.048], [-4.013, 2.317, -2.048], [-6.02, 5.793, -2.048], [-8.027, -4.634, -2.048], [-2.007, 5.793, -2.048], [-2.007, -1.158, -2.048], [-4.013, 0.0, -1.229], [-6.02, 3.476, -1.229], [-2.007, 3.476, -1.229], [-4.013, 6.951, -1.229], [-6.02, -3.476, -1.229], [-8.027, 0.0, -1.229], [-2.007, 10.427, -1.229], [-4.013, 0.0, 1.229], [-6.02, 3.476, 1.229], [-2.007, 3.476, 1.229], [-4.013, 6.951, 1.229], [-6.02, -3.476, 1.229], [-8.027, 0.0, 1.229], [0.0, 0.0, 1.229], [-2.007, 1.158, 2.048], [-4.013, 4.634, 2.048], [-8.027, -2.317, 2.048], [-2.007, 8.11, 2.048], [-4.013, -2.317, 2.048], [-6.02, 1.158, 2.048], [-8.027, 4.634, 2.048], [-2.007, 1.158, 4.506], [-4.013, 4.634, 4.506], [-8.027, -2.317, 4.506], [-2.007, 8.11, 4.506], [-4.013, -2.317, 4.506], [-6.02, 1.158, 4.506], [-8.027, 4.634, 4.506], [-8.027, -4.634, 5.325], [-2.007, 5.793, 5.325], [-6.02, -1.158, 5.325], [-8.027, 2.317, 5.325], [-2.007, -1.158, 5.325], [-4.013, 2.317, 5.325], [-6.02, 5.793, 5.325], [-7.996, 2.4, 7.744], [-6.086, -1.118, 7.754], [-6.022, 5.826, 7.79], [-2.034, 5.79, 7.801], [-8.015, -4.711, 7.81], [-1.992, -1.164, 7.814], [-4.074, 2.245, 7.825], [-6.023, -3.429, 8.601], [-8.045, 0.152, 8.648], [-2.047, 3.319, 8.688], [-6.002, 3.532, 8.69], [-4.039, 6.94, 8.718], [-4.097, -0.075, 8.76], [-9.945, 3.423, 8.773], [-8.422, -2.011, 10.38], [-1.789, -0.328, 10.894], [-5.697, -2.91, 11.048], [-8.183, 1.754, 11.241], [-5.89, 3.537, 11.191], [-4.145, 6.608, 11.252], [-4.859, -0.535, 11.251], [-1.879, 2.531, 11.358], [-3.567, 4.263, 11.992], [-6.398, 5.761, 12.191], [-7.365, -6.245, 12.444], [-7.6, -3.764, 12.562], [-2.796, 8.153, 12.695], [-9.025, -0.61, 12.785], [-4.529, 1.642, 13.139], [-3.553, -2.172, 13.611], [-7.246, 0.907, 13.952], [-1.684, 3.9, 14.202], [-6.832, -1.64, 14.314], [-1.217, 0.098, 14.326], [-4.709, 5.015, 14.379], [-8.423, 2.952, 14.539], [-6.185, -4.681, 14.97], [-1.968, 7.157, 15.301], [-3.669, 0.383, 15.661], [-6.241, 3.519, 16.726], [-7.07, 0.585, 16.793], [-5.104, -1.858, 16.802], [-3.143, 4.139, 16.915], [-5.166, 6.4, 16.917], [-1.221, 1.787, 16.913], [-8.213, -2.367, 16.97], [-2.079, -1.303, 17.045], [-9.175, 2.942, 17.105], [-6.195, -4.624, 18.764], [-2.136, 6.942, 18.793], [-4.151, 1.131, 18.533], [-6.775, -1.177, 19.285], [-0.771, 0.053, 19.412], [-4.874, 4.606, 19.343], [-3.511, -2.372, 19.967], [-7.439, 2.297, 19.886], [-1.522, 3.458, 19.937]]}, "structure_relaxed_in_r2scan": {"lattice_angstrom": [[-2.007, 10.427, 0.0], [-8.027, -6.951, 0.0], [3.757, 0.273, 37.132]], "species": ["Mg", "Mg", "Mg", "Mg", "Mg", "Mg", "Mg", "Mg", "Mg", "Y", "Y", "Y", "Mg", "Ge", "Ge", "Mg", "Y", "Y", "Y", "Ge", "Ge", "Ge", "Ge", "Ge", "Mg", "Mg", "Y", "Ge", "Ge", "Ge", "Ge", "Ge", "Ge", "Ge", "Ge", "Ge", "Ge", "Ge", "Ge", "Ge", "Ge", "Ge", "Ge", "Ge", "Ge", "Ge", "Ge", "Ge", "Ge", "Ge", "Ge", "Ge", "Ge", "Ge", "Ge", "Ge", "Ge", "Ge", "Ge", "Ge", "Ge", "Ge", "Ge", "Ge", "Ge", "Ge", "Ge", "Ge", "Ge", "Ge", "Ge", "Ge", "Ge", "Ge", "Ge", "Ge", "Ge", "Ge", "Ge", "Ge", "Ge", "Ge", "Ge", "Ge", "Ge", "Ge", "Ge", "Ge", "Ge", "Ge", "Ge", "Ge", "Ge", "Ge", "Ge", "Ge", "Ge", "Ge", "Ge", "Ge", "Ge", "Ge", "Ge", "Ge", "Ge", "Ge", "Ge", "Ge", "Ge", "Ge", "Ge", "Y", "Y", "Ge", "Y", "Ge", "Ge", "Ge", "Ge", "Ge", "Ge", "Ge", "Ge", "Ge", "Ge", "Y", "Y", "Ge", "Mg", "Mg", "Mg", "Mg", "Ge", "Y", "Y", "Ge", "Mg", "Mg", "Mg", "Mg", "Mg", "Mg", "Mg", "Mg", "Mg", "Y", "Y", "Y", "Mg", "Mg", "Mg", "Y", "Y", "Y"], "cartesian_positions_angstrom": [[-6.338, 0.385, -15.559], [-4.212, -2.108, -15.461], [-9.245, -0.19, -15.452], [-4.285, 6.078, -15.447], [-2.228, 3.707, -15.358], [-8.31, 2.615, -15.35], [-7.226, 5.505, -15.302], [-0.295, 1.496, -15.267], [-3.303, 0.876, -15.036], [-7.016, -2.295, -13.647], [-5.248, 3.284, -13.558], [-3.288, 9.048, -13.495], [-2.531, 5.61, -13.088], [-4.091, -1.127, -12.938], [-5.915, 0.487, -12.934], [-8.574, 4.313, -12.727], [-5.98, 6.564, -12.193], [-1.637, 2.254, -11.961], [-8.358, 1.004, -11.593], [-8.716, -2.009, -11.322], [-3.338, 7.403, -11.135], [-6.877, -3.911, -11.143], [-6.404, 3.847, -11.036], [-2.431, 10.084, -11.033], [-4.73, 1.679, -10.841], [-3.69, 4.504, -10.71], [-5.94, -1.232, -10.343], [-1.962, 3.4, -8.876], [-3.947, 0.096, -8.742], [-3.957, 6.971, -8.728], [-7.995, 0.064, -8.727], [-6.138, -3.593, -8.658], [-2.041, 10.357, -8.637], [-6.056, 3.507, -8.61], [-4.016, -2.311, -7.889], [-3.952, 4.604, -7.819], [-8.09, -2.285, -7.805], [-5.992, 1.146, -7.749], [-1.978, 1.17, -7.775], [-1.977, 8.078, -7.761], [-8.072, 4.567, -7.765], [-8.027, -2.317, -5.325], [-2.007, 8.11, -5.325], [-6.02, 1.158, -5.325], [-8.027, 4.634, -5.325], [-2.007, 1.158, -5.325], [-4.013, 4.634, -5.325], [-4.013, -2.317, -5.325], [-6.02, -1.158, -4.506], [-8.027, 2.317, -4.506], [-4.013, 2.317, -4.506], [-6.02, 5.793, -4.506], [-8.027, -4.634, -4.506], [-2.007, 5.793, -4.506], [-2.007, -1.158, -4.506], [-6.02, -1.158, -2.048], [-8.027, 2.317, -2.048], [-4.013, 2.317, -2.048], [-6.02, 5.793, -2.048], [-8.027, -4.634, -2.048], [-2.007, 5.793, -2.048], [-2.007, -1.158, -2.048], [-4.013, 0.0, -1.229], [-6.02, 3.476, -1.229], [-2.007, 3.476, -1.229], [-4.013, 6.951, -1.229], [-6.02, -3.476, -1.229], [-8.027, 0.0, -1.229], [-2.007, 10.427, -1.229], [-4.013, 0.0, 1.229], [-6.02, 3.476, 1.229], [-2.007, 3.476, 1.229], [-4.013, 6.951, 1.229], [-6.02, -3.476, 1.229], [-8.027, 0.0, 1.229], [0.0, 0.0, 1.229], [-2.007, 1.158, 2.048], [-4.013, 4.634, 2.048], [-8.027, -2.317, 2.048], [-2.007, 8.11, 2.048], [-4.013, -2.317, 2.048], [-6.02, 1.158, 2.048], [-8.027, 4.634, 2.048], [-2.007, 1.158, 4.506], [-4.013, 4.634, 4.506], [-8.027, -2.317, 4.506], [-2.007, 8.11, 4.506], [-4.013, -2.317, 4.506], [-6.02, 1.158, 4.506], [-8.027, 4.634, 4.506], [-8.027, -4.634, 5.325], [-2.007, 5.793, 5.325], [-6.02, -1.158, 5.325], [-8.027, 2.317, 5.325], [-2.007, -1.158, 5.325], [-4.013, 2.317, 5.325], [-6.02, 5.793, 5.325], [-8.013, 2.4, 7.744], [-6.08, -1.124, 7.746], [-6.016, 5.826, 7.785], [-2.034, 5.795, 7.795], [-8.036, -4.701, 7.801], [-1.983, -1.145, 7.814], [-4.098, 2.248, 7.834], [-6.027, -3.433, 8.59], [-8.047, 0.134, 8.623], [-2.065, 3.344, 8.646], [-6.015, 3.541, 8.693], [-4.03, 6.95, 8.72], [-4.096, -0.084, 8.77], [-9.951, 3.445, 8.766], [-8.356, -2.053, 10.331], [-1.738, -0.33, 10.912], [-5.673, -2.869, 11.055], [-8.161, 1.692, 11.232], [-5.944, 3.579, 11.19], [-4.156, 6.63, 11.243], [-4.858, -0.482, 11.216], [-1.9, 2.543, 11.254], [-3.578, 4.269, 11.951], [-6.396, 5.81, 12.196], [-7.295, -6.295, 12.456], [-7.567, -3.799, 12.56], [-2.781, 8.15, 12.697], [-9.02, -0.662, 12.748], [-4.557, 1.677, 13.121], [-3.562, -2.149, 13.651], [-7.195, 0.822, 13.913], [-1.67, 3.883, 14.207], [-6.853, -1.688, 14.355], [-1.166, 0.081, 14.364], [-4.668, 5.043, 14.371], [-8.299, 2.908, 14.514], [-6.168, -4.719, 14.984], [-1.913, 7.142, 15.289], [-3.686, 0.376, 15.626], [-6.243, 3.528, 16.734], [-7.039, 0.591, 16.775], [-5.094, -1.864, 16.832], [-3.131, 4.144, 16.93], [-5.17, 6.398, 16.895], [-1.214, 1.78, 16.926], [-8.223, -2.37, 16.982], [-2.102, -1.302, 17.046], [-9.178, 2.958, 17.058], [-6.193, -4.645, 18.743], [-2.155, 6.938, 18.798], [-4.143, 1.115, 18.527], [-6.792, -1.197, 19.283], [-0.786, 0.037, 19.398], [-4.875, 4.618, 19.336], [-3.547, -2.401, 19.976], [-7.48, 2.28, 19.843], [-1.52, 3.461, 19.928]]}}], "notes_on_the_results": {"notes": ["at electron barriers under 0.28 eV the Fermi level is inside r²SCAN's own conduction band, whose electrons may hold the barrier up", "in its cell the two crystals have mixed, so the interface isn't abrupt: the barrier there is that of the mixed layer found, and not of the contact's own crystal and face, and the interface energy includes the heat of that reaction, as far as this thin cell and short search let it go", "the search could add or remove atoms at the chemical potentials given, as if from a reservoir, and the interface energy includes what that gained; had the two crystals been their only source, with pure elements left over, the same cells would give −0.60 J/m², or less if those elements reacted in turn"]}, "run_times": ["structure search with the learned potential PET-MAD (154 atoms): 692 s on 16 vCPUs (AMD EPYC).", "r²SCAN relaxation in our DFT code (154 atoms): 332 s on 16 vCPUs (Intel Xeon).", "r²SCAN single point in our DFT code (154 atoms): 508 s on 60 vCPUs (AMD EPYC)."]}